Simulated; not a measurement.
{"formula": "Ho6Co2Ga", "space_group": "Immm", "property": "altermagnetism and spin splitting", "method": {"name": "r²SCAN", "program": "our DFT code", "known_error": "Its classing of a given order agreed with a second analysis for all 137 antiferromagnets in our tests, so it is as sure as the calculated order and structure."}, "notes": ["The class leaves out the moments of the 4f electrons that are held in the core, and so holds only while those have no order of their own.", "The remaining notes are on the crystal's structure and ground state.", "Ho is calculated as trivalent, with its 4f electrons held in the core, so their moment and levels are left out. Its PAW file is pslibrary's, regenerated with an added f projector that was set by agreement with VASP.", "r²SCAN puts the magnetic metals Cr, Fe and Co too low in energy beside many of their compounds, so one that has been made can seem unstable, most of all where that element is among its competing phases.", "r²SCAN can give a metal moments that are too large, or that the real one lacks, and can choose the wrong order."], "caution": "The crystal's structure or ground state is in some doubt; see the notes after the results.", "structure": {"cell": {"a": 9.258, "b": 9.447, "c": 9.742}, "sites": [["Ho", "8l", 0, 0.2957, 0.2298], ["Ho", "8m", 0.2003, 0, 0.1816], ["Ho", "8n", 0.2844, 0.3167, 0], ["Co", "4g", 0, 0.1206, 0], ["Co", "4i", 0, 0, 0.3883], ["Ga", "2b", 0, 0.5, 0.5], ["Ga", "2d", 0.5, 0, 0.5]], "relaxed_in": "r²SCAN", "starting_structure": "a measured one from the Crystallography Open Database"}, "values": {"is_altermagnet_without_4f_moments": false, "largest_spin_moment_within_a_sphere_without_4f_moments_μB": 0.91}, "ground_state": {"method": "r²SCAN", "program": "our DFT code", "energy_above_hull_meV_per_atom": 16, "magnetic_order_without_4f_moments": "antiferromagnetic", "kind_of_order_is_decided_in_this_method": false}, "notes_on_the_results": {"notes": ["In the calculated order, spins are parallel out to 3.95 Å, and opposed in all of the Co1–Co2 pairs at 5.95 Å and in none at 6.07 Å. An element's sites are numbered as they come in the structure. The real crystal's pattern can be another.", "It isn't an altermagnet, since a translation takes one spin's atoms to the other's, which makes the two spins' bands the same at every k-point. None of the orders that were searched is one.", "The remaining notes are on the crystal's structure and ground state.", "Started from a learned potential's guess instead, DFT relaxes the crystal into another form, with space group Immm and 23.49 Å³ per atom, which is 4 meV per atom lower.", "The magnetic order is undecided, since the lowest states are too close to rank with confidence."]}}